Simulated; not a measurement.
{"formula": "K3ThF8", "space_group": "Pm-3m", "property": "magnetic ground state among collinear orders", "method": {"name": "r²SCAN", "program": "dft", "known_error": "On oxides and halides that come out as metals without a U in our tests, it told rightly whether a magnet has a net moment or is an antiferromagnet in 25 of 44, and gave moments to 32 of 38 that have no magnetic order. Its competing phases and elements may have used any of our builds. Put on one zero, their energies agreed within 0.13 meV per atom in nine of ten, but about one magnetic run in fifty ended in another state."}, "notes": ["The moments are spins alone, and a site's is that within a sphere whose radius is about 0.4 of its atom's shortest bond.", "The values with spin–orbit coupling rest on a further run, with no atom moved and the spins started along c. All the others leave it out.", "r²SCAN can give a metal moments that are too large, or that the real one lacks, and can choose the wrong order."], "caution": "Some of these results are doubtful; see the notes after them.", "values": {"magnetic_order": "ferromagnetic", "kind_of_order_is_decided_in_this_method": false, "net_moment_μB_per_formula_unit": 1.0, "magnetisation_T": 0.054, "site_moments_μB": {"F": 0.13}, "spin_polarisation_at_fermi_level_percent": -100, "whole_band_gap_of_the_insulating_spin_eV": 8.1, "with_spin_orbit": {"net_spin_moment_μB_per_formula_unit": 0.99}, "without_it_on_the_same_k_points": {"net_spin_moment_μB_per_formula_unit": 1.0}, "list_of_orders": [{"order": "parallel spins", "energy_meV_per_magnetic_atom": 0}, {"order": "no moments", "energy_meV_per_magnetic_atom": 9.0}]}, "structure": {"cell": {"a": 6.006}, "sites": [["K", "3c", 0, 0.5, 0.5], ["Th", "1a", 0, 0, 0], ["F", "8g", 0.2243, 0.2243, 0.2243]], "relaxed_in": "r²SCAN", "starting_structure": "a calculated one from the Alexandria database"}, "ground_state": {"method": "r²SCAN", "program": "dft", "energy_above_hull_meV_per_atom": 69}, "notes_on_the_results": {"notes": ["A rougher run with slight opposed spins ended close enough in energy to parallel spins that those may not be the lowest, so the kind of order isn't decided.", "By their coarse meshes of k-points, the list's energies can be several meV off.", "The polarisation is averaged over about 0.1 eV, and is negative since it favours the minority spin.", "This is the lowest state found from seven collinear starts. The list's distances and energies, per F, are from rougher runs with fewer k-points, on the structure relaxed from parallel spins. With the full k-points, and relaxed only where that promised a gain, the best other state lies 8.9 meV per F higher. One rougher run, whose opposed spins are slight within the atomic spheres, ended 4.1 meV per F above parallel spins, and isn't counted among the other states. So parallel spins may lead by less or not at all.", "The ground state's Fermi level lies about 0.1 eV below a gap of about 7.7 eV, with 1 hole between them for every 12 atoms. It is a half-metal, with its gap in the majority spin. The crystal's carriers and moments are those of holes in its anions' p bands. A functional without exact exchange spreads such holes too far, and so can a hybrid on the same symmetric structure. A real crystal would probably trap them, on single anions or in bonds between two, and not be a magnetic metal.", "Spin–orbit coupling takes the ground state's density of states at the Fermi level from 0.86 to 1.21 per eV per atom. So large a change may come from a sharp peak, and is then unreliable."]}}